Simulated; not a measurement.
{"property": "capture of carriers at a defect's level", "host": "β-Si₃N₄", "formula": "Si3N4", "space_group": "P6_3/m", "defect": "P on a site of Si next to P on a site of Si", "symbol": "P_Si–P_Si", "level": "(+2/+1)", "series": ["Capture at the levels of P_Si–P_Si in β-Si₃N₄", "Capture at the (+2/+1) level of P_Si in β-Si₃N₄, alone and with a neighbouring defect"], "method": "Every value is calculated by DFT, and not measured, in our plane-wave PAW DFT code. Each is under its method's name: the screened hybrid HSE06; DD-r²SCAN, which is r²SCAN with a share of 1/ε∞ = 0.248 of unscreened exact exchange; the middle-range hybrid HISS; or plain r²SCAN, whose gap is too narrow. The cell has 168 sites, on r²SCAN's lattice, with one mean-value k-point and smooth cutoffs centred on 480 eV (HSE06 and HISS) and 510 eV (DD-r²SCAN and r²SCAN). Each charge's start came from a search of many sites, shapes and spins in r²SCAN and HSE06, on an earlier build. HSE06 relaxed those starts. To find two states that a downhill path joins, one charge's structure is then given the other charge and relaxed. Each method relaxed both states at those spins, and followed each along the line through the minima, with closed shells kept unpolarised. Lower electronic states were searched for at both minima's structures, and not at the other points. The points take a looser SCF tolerance than the default, which moved a test's energy by under 0.2 meV. Where the carrier leaves its orbital on the defect, the difference of the two curves is extended as a straight line. Levels have Kumagai and Oba's correction (Phys. Rev. B 89, 195205), and count from that method's own band edges. The ions beyond the cell are added, as a second vibration that a point charge displaces, to the relaxation energies, Huang–Rhys factors, light, barriers and cross-sections. Cross-sections follow Alkauskas, Yan and Van de Walle (Phys. Rev. B 90, 075202), on each method's anharmonic curves. All take HSE06's electron–phonon coupling with the bands within 26 meV of the edge, uncorrected for the cell's charge, and a point charge's Sommerfeld factor at HSE06's harmonic mean mass. That analysis is by our own code. There is no spin–orbit coupling, dispersion term, vibrational entropy or narrowing of the gap by vibrations.", "lab_check": {"result": "This kind missed most of the marks that were set before it was compared with measurements. Only its levels passed. The figures are HSE06's, mostly for Si, Ge and GaN, and no gate oxide or silicon nitride was checked.", "levels": "Passed in HSE06 and DD-r²SCAN, and missed in the other two. 55 of 57 were found, and missed by 0.13 eV on average (10% of the gap), and by up to 0.67. DD-r²SCAN's missed by 0.13, HISS's by 0.18 and r²SCAN's by 0.28. Differences within a host missed by 0.14 eV, which is 90% of their mean size, though those over 0.2 eV had the right sign in 93% of pairs. The only three in oxides (Ga₂O₃ and ZnO) were all about 0.4 eV too shallow (34 to 71% of their depth). HSE06's gaps of GaN and AlN are 8% too narrow, and the other hybrids' 5 to 16% too wide. Oxides' gaps may be further off.", "relaxation_energies": "Missed. 20 were too large by 0.17 eV on average (53% of the measured mean), as an offset and not a factor, and the other hybrids' were larger still. In GaN about 0.07 eV of that comes from how the measured ones are defined. Changes within a host were good to 28%, and those over 0.1 eV had the right sign in 96% of pairs. Ten phonon energies were 37% too low, largely as they leave out the ions beyond the cell.", "light": "Missed. All 16 energies were too low, by 0.45 eV on average (17%; DD-r²SCAN's missed by 12% and HISS's by 11%) and by up to 1.3 in ZnO, though changes over 0.2 eV within a host all had the right sign. Ten widths in GaN were within 11% on average, but their order was unreliable.", "cross_sections": "Missed badly. 30 of 44 got a value. The 16 that release under three times their relaxation energy were off by a median factor of 10, and by up to 10⁵. The other 14 were off by a median factor of about 6,000, and by up to 10¹⁰ or more, nearly all too low, as were all 7 at attractive centres.", "barriers": "Missed. The cross-sections' own had a value for only 11, which missed by 0.02 eV on average, or as much as their size. Of the 16 classical barriers on the curves, 8 were under 0.1 eV, and the rest were 0.12 to 2.3 eV. So a high barrier or a small cross-section here doesn't show that the real capture is slow."}, "known_error": "A random sample, of 69 levels of 25 defects, was repeated in HSE06 in a cell about twice as large, at one k-point. In gaps over 2 eV the levels moved by 0.3% of the gap on average, the relaxation energies by 1.5% of their mean and the barriers by 5% of theirs. In narrower gaps those were 1.3%, 7% and 27%, the last mostly in a few cases. Cross-sections typically moved under twofold, but at worst by over 10⁵ (in Ge). By the later, fuller set of those repeats, about one in nine distances between the minima, and one in seven Huang–Rhys factors, moved by 10% or more. Searching 26 crossings in all coordinates changed their barriers by about 20% of their mean, and lowered 5 by over 0.1 eV. In a small cell, VASP's HSE06 repeated 172 sums of the two relaxation energies to 0.3% of their mean in the wider gaps, and to 0.5% in the narrower. In one more it ended in another electronic state, and was 55% higher. A barrier that rests on an extended curve is rough. Searching 61 defects again, with three times the random moves, found a lower state at 7 of their 183 stable charges (4%).", "definitions": "Q is the mass-weighted distance along the straight line from the higher charge's minimum (x = 0) to the lower's (x = 1). A charge's relaxation energy is its energy at the other's structure above its own minimum. Its phonon energy is from the cell's curvature along Q about that minimum, and its Huang–Rhys factor counts the phonons in its relaxation. A barrier on the curves is the least classical energy at which the two states meet, with the carrier at its band's edge. Tunnelling or a crossing off the line can make a real activation energy far lower, and a repulsive centre's field adds to it. Marcus's is (released − λ)²/4λ, for the mean relaxation energy λ, where the two are within twofold. A capture is inverted if it releases more than the final charge's relaxation energy. Light's energies are vertical ones, between the level and that band's edge. They're given where they lie in the gap and both charges keep the carrier on the defect, and don't show that it glows. A width is at half height, for a Gaussian. It takes one vibration along the line for all those in the cell, and so is narrower than they would give wherever soft and stiff ones both take part. A cross-section is for direct capture by many phonons alone, into one final structure, and is the coefficient over √(3kT/m), with the density-of-states mass. It leaves out capture through excited or hydrogen-like states, other vibrations, Auger capture and light, so a real one can be far larger. The carrier is taken to be in its band, though many oxides trap holes by themselves. A host's atom between the sites, with an empty site beside it, has sometimes just swung aside by about 1 Å, with its bonds whole. A small v is a vacancy.", "notes_with_values_in_HSE06_unless_they_name_another_method": ["Some of these results are doubtful; see the notes after them."], "band_gap_eV": {"HSE06": 5.77, "DD-r²SCAN": 6.95, "HISS": 6.62, "r²SCAN": 4.99}, "level_above_valence_band_eV": {"HSE06": 3.52, "DD-r²SCAN": 4.02, "HISS": 4.09, "r²SCAN": 2.81}, "distance_between_the_minima_u½Å": {"HSE06": 2.37, "DD-r²SCAN": 2.45, "HISS": 2.46, "r²SCAN": 2.36}, "longest_move_of_an_atom_Å": {"HSE06": 0.3, "DD-r²SCAN": 0.34, "HISS": 0.34, "r²SCAN": 0.31}, "part_of_each_relaxation_energy_from_ions_beyond_the_cell_eV": 0.21, "states": [{"charge": 2, "net_spin_μB": 0, "structure_in_HSE06": "One P lies on a 4-fold site of Si, with 4 N at 1.64 to 1.71 Å. One P lies on a 4-fold site of Si, with 4 N at 1.64 to 1.71 Å. Those two atoms are 2.90 Å apart.", "relaxation_energy_eV": {"HSE06": 2.06, "DD-r²SCAN": 2.23, "HISS": 2.34, "r²SCAN": 1.98}, "phonon_energy_meV": {"HSE06": 62, "DD-r²SCAN": 66, "HISS": 68, "r²SCAN": 61}, "Huang_Rhys_factor": {"HSE06": 31.0, "DD-r²SCAN": 32.0, "HISS": 33.0, "r²SCAN": 30.0}}, {"charge": 1, "net_spin_μB": 1, "structure_in_HSE06": "One P lies on a 4-fold site of Si, with 4 N at 1.57 to 1.67 Å. One P lies on a 4-fold site of Si, with 4 N at 1.67 to 2.09 Å. Those two atoms are 3.12 Å apart.", "relaxation_energy_eV": {"HSE06": 1.1, "DD-r²SCAN": 1.3, "HISS": 1.31, "r²SCAN": 1.08}, "phonon_energy_meV": {"HSE06": 47, "DD-r²SCAN": 50, "HISS": 50, "r²SCAN": 47}, "Huang_Rhys_factor": {"HSE06": 21.0, "DD-r²SCAN": 24.0, "HISS": 24.0, "r²SCAN": 20.0}}], "electron_capture": {"reaction": "P_Si–P_Si(+2) + e⁻ → P_Si–P_Si(+1)", "centre": "attractive", "energy_released_eV": {"HSE06": 2.25, "DD-r²SCAN": 2.93, "HISS": 2.53, "r²SCAN": 2.18}, "barrier_on_the_curves_eV": {"HSE06": "not found, as the level stops moving", "DD-r²SCAN": "not found, as the level stops moving", "HISS": "not found, as the level stops moving", "r²SCAN": "not found, as the level stops moving"}, "Marcus's_barrier_eV": {"HSE06": 0.07, "DD-r²SCAN": 0.19, "HISS": 0.07, "r²SCAN": 0.07}, "emitted_light_eV": {"HSE06": 1.14, "DD-r²SCAN": 1.63, "HISS": 1.22, "r²SCAN": 1.1}, "its_width_at_0_K_eV": {"HSE06": 0.43, "DD-r²SCAN": 0.44, "HISS": 0.43, "r²SCAN": 0.43}, "absorbed_light_that_frees_the_carrier_eV": {"HSE06": 4.31, "DD-r²SCAN": 5.16, "HISS": 4.87, "r²SCAN": 4.16}, "no_cross_section": "The curves give none."}, "hole_capture": {"reaction": "P_Si–P_Si(+1) + h⁺ → P_Si–P_Si(+2)", "centre": "repulsive", "energy_released_eV": {"HSE06": 3.52, "DD-r²SCAN": 4.02, "HISS": 4.09, "r²SCAN": 2.81}, "Marcus's_barrier_eV": {"HSE06": 0.59, "DD-r²SCAN": 0.72, "HISS": 0.7, "r²SCAN": 0.27}, "emitted_light_eV": {"HSE06": 1.45, "DD-r²SCAN": 1.79, "HISS": 1.75, "r²SCAN": 0.83}, "its_width_at_0_K_eV": {"HSE06": 0.77, "DD-r²SCAN": 0.78, "HISS": 0.8}, "absorbed_light_that_frees_the_carrier_eV": {"HSE06": 4.62, "DD-r²SCAN": 5.32, "HISS": 5.4, "r²SCAN": 3.88}, "direct_multiphonon_cross_section_at_300_K_cm²": {"HSE06": 9.8e-22, "DD-r²SCAN": 3.2e-23, "HISS": 7.6e-23, "r²SCAN": 8.3e-20}, "its_range_among_the_hybrids_in_decades": 1.5, "in_HSE06": {"coupling_eV_per_u½Å": 0.024, "coupling_taken_at": "P_Si–P_Si(+2)", "Sommerfeld_factor_at_300_K": 0.00019, "coefficient_at_300_K_cm³_per_s": 1.1e-14, "cross_section_cm²": {"150 K": 2.8e-23, "450 K": 9.3e-21}, "its_activation_energy_near_300_K_eV": 0.14}}, "agreement_between_methods": {"the_level_lies": {"in the gap's upper half": "HSE06, DD-r²SCAN, HISS and r²SCAN"}, "the_electron's_capture_is": {"inverted": "HSE06, DD-r²SCAN, HISS and r²SCAN"}, "the_hole's_capture_is": {"inverted": "HSE06, DD-r²SCAN, HISS and r²SCAN"}, "range_of_λ_among_the_hybrids_as_percent_of_its_mean": 14}, "atoms_in_HSE06": {"orbital_that_takes_the_carrier": "By Löwdin's projections at x = 0.5 and one k-point, which can make like atoms differ, it has 41% on P2 (mostly p), 16% on N7 (mostly p), 8% on P1 (mostly p), 8% on N5 (mostly p) and 5% on Si2 (mostly p), and 2% on the half of the atoms that is furthest from the defect.", "bonds_and_near_distances_that_change_most_Å_from_+2_to_+1": ["N7–P2 1.711 → 2.086", "N7–P1 1.710 → 1.574", "Si3–N7 1.842 → 1.724", "N5–Si2 1.809 → 1.719", "Si1–N6 1.808 → 1.750", "N4–P2 1.647 → 1.694"], "columns": "atom | place at x = 0, in Å from the defect's middle | move to x = 1, in Å | moments at x = 0 and 1, in μB | Bader charges likewise", "nearest_atoms": ["P1 | 0.00 0.00 -1.45 | 0.05 -0.02 -0.09 | 0.00 0.06 | 3.58 3.61", "P2 | 0.00 0.00 1.45 | 0.05 -0.07 0.13 | 0.00 0.39 | 3.58 2.70", "N1 | -1.50 -0.66 1.44 | -0.01 -0.01 0.06 | 0.00 0.03 | -2.31 -2.30", "N2 | -1.50 -0.66 -1.44 | 0.02 0.00 -0.05 | 0.00 0.00 | -2.30 -2.31", "N3 | -0.15 1.64 -1.45 | -0.02 0.00 -0.04 | 0.00 0.00 | -2.31 -2.32", "N4 | -0.15 1.64 1.45 | 0.01 -0.03 0.04 | 0.00 0.03 | -2.31 -2.30", "N5 | 0.83 -0.45 2.80 | 0.00 0.02 0.23 | 0.00 0.10 | -2.29 -2.30", "N6 | 0.83 -0.45 -2.80 | 0.01 0.02 -0.14 | 0.00 0.02 | -2.29 -2.32", "N7 | 0.81 -0.42 0.00 | 0.09 -0.04 -0.29 | 0.00 0.20 | -2.21 -2.09", "Si1 | 0.01 -0.02 -4.35 | 0.00 0.02 -0.07 | 0.00 0.01 | 3.18 3.19", "Si2 | 0.01 -0.02 4.35 | -0.01 0.02 0.11 | 0.00 0.03 | 3.18 3.19", "Si3 | 2.48 -1.18 0.00 | -0.03 0.01 -0.06 | 0.00 0.02 | 3.18 3.19"]}, "curves_in_HSE06": {"columns": "x | Q in u½Å | the cell's energy in eV above its own minimum, of P_Si–P_Si(+2) | of P_Si–P_Si(+1). Brackets mark a point that the curve leaves out, as one charge's electrons are changing their state there or before it, and a dash one that wasn't obtained.", "points": ["-0.84 | -2.00 | 2.640 | (3.525)", "-0.65 | -1.54 | 1.435 | (2.402)", "-0.45 | -1.07 | 0.631 | 1.656", "-0.25 | -0.59 | 0.178 | 1.213", "0.00 | 0.00 | 0.000 | 0.898", "0.25 | 0.59 | 0.147 | 0.624", "0.50 | 1.19 | 0.541 | 0.326", "0.75 | 1.78 | 1.124 | 0.090", "1.00 | 2.37 | 1.858 | 0.000", "1.32 | 3.13 | 2.963 | 0.158", "1.62 | 3.83 | 4.141 | 0.602", "1.94 | 4.60 | 5.511 | 1.395", "2.29 | 5.42 | (7.019) | 2.591"]}, "host_crystal": {"primitive_cell_Å": ["0.0000 0.0000 -2.9061", "3.8027 -6.5865 0.0000", "-7.6055 0.0000 0.0000"], "supercell_matrix": [[0, 2, 1], [0, 1, -1], [-4, -1, 0]], "nearest_image_Å": 13.2, "means_over_directions_in_r²SCAN": {"optical_permittivity": 4.02, "static_permittivity": 7.75, "mean_longitudinal_optical_phonon_meV": 130}, "masses_of_one_band_and_valley_in_HSE06": {"electron": {"density_of_states": 0.71, "harmonic_mean": 0.47}, "hole": {"density_of_states": 1.0, "harmonic_mean": 0.96}}}, "notes_on_the_results": {"notes_with_values_in_HSE06_unless_they_name_another_method": ["P_Si–P_Si(+1) is never the lowest charge (a negative U), by at least 0.64 eV: +2 and 0 are equal at 2.89 eV from the valence band's edge.", "In the search for starts this pair at +2 lay above its separated parts at every Fermi level, so there it isn't bound, and would last only while they can't move.", "In HSE06, DD-r²SCAN, HISS and r²SCAN the level stops moving along the line before it reaches the conduction band. An excited state, which an extended curve may follow, or other motions could still take it there, so this doesn't show that electrons are captured slowly.", "In DD-r²SCAN and HISS the carrier moves to other atoms on the way to the conduction band, and the curves follow it. Its first orbital might still reach the band."]}, "run_times": ["HSE06 relaxation and search for lower electronic states in our DFT code, 3 runs (168 atoms): 17 to 26 s each on one H100.", "HSE06 in our DFT code: both charges' relaxations, the points of both curves, and the searches for lower electronic states (168 atoms): 124 s on one H100.", "HSE06 relaxation of the perfect supercell, and band edges in the primitive cell, in our DFT code (168 atoms): 27 s on one H200.", "HSE06 electron–phonon couplings with the band edges in our DFT code (168 atoms): 102 s on one H100.", "DD-r²SCAN in our DFT code: both charges' relaxations, the points of both curves, and the searches for lower electronic states (168 atoms): 171 s on one H100.", "DD-r²SCAN relaxation of the perfect supercell, and band edges in the primitive cell, in our DFT code (168 atoms): 17 s on one H200.", "HISS in our DFT code: both charges' relaxations, the points of both curves, and the searches for lower electronic states (168 atoms): 166 s on one H100.", "HISS relaxation of the perfect supercell, and band edges in the primitive cell, in our DFT code (168 atoms): 37 s on one H200.", "r²SCAN in our DFT code: both charges' relaxations, the points of both curves, and the searches for lower electronic states (168 atoms): 552 s on 32 vCPUs (AMD EPYC 9755).", "r²SCAN relaxation of the perfect supercell, and band edges in the primitive cell, in our DFT code (168 atoms): 12 s on 32 vCPUs (AMD EPYC)."]}